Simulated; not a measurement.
{"formula": "K2NaMoO3F3", "space_group": "P4_2nm", "property": "effective masses", "method": {"name": "r²SCAN without spin–orbit coupling or phonons, as the bare bands' conductivity masses, averaged over each edge's carriers at 300 K", "program": "The DFT code and BoltzTraP2 26.3.1"}, "notes": ["A carrier's mass is the harmonic mean over directions.", "The distance to the next band is the least at one k-point, among the states within 0.1 eV of the edge.", "Values are capped at 50 mₑ. A heavier mass is only rough, and the interpolation's noise can make it far too light.", "The remaining notes are on the crystal's structure and ground state.", "In a wide-gap oxide of Ti, V, Nb, Ta, Mo or W, the gap in r²SCAN is typically 0 to 15% below the measured edge of absorption, by our tests."], "caution": "Some of these results are doubtful; see the notes after them.", "values": {"electron_mass_mₑ": "over 50", "electron_masses_by_direction_mₑ": {"in the ab plane": "over 50", "along c": "over 50"}, "electron_density_of_states_mass_mₑ": "over 50", "conduction_bottom_at": "M", "distance_to_the_next_conduction_band_eV": 0.0, "hole_mass_mₑ": "over 50", "hole_masses_by_direction_mₑ": {"in the ab plane": "over 50", "along c": "over 50"}, "hole_density_of_states_mass_mₑ": 49, "effective_density_of_valence_states_at_300_K_per_cm3": 8.7e+21, "valence_top_at": "Γ", "distance_to_the_next_valence_band_eV": 0.0}, "structure": {"cell": {"a": 5.881, "c": 8.521}, "sites": [["K", "4b", 0, 0.5, 0], ["Na", "2a", 0, 0, 0.2428], ["Mo", "2a", 0, 0, 0.7606], ["O", "2a", 0, 0, 0.9651], ["O", "4c", 0.2128, 0.2128, 0.7191], ["F", "2a", 0, 0, 0.5024], ["F", "4c", 0.2625, 0.2625, 0.2406]], "relaxed_in": "r²SCAN", "starting_structure": "a calculated one from the Materials Project"}, "ground_state": {"method": "r²SCAN", "program": "dft", "energy_above_hull_meV_per_atom": 57, "magnetic_order": "none"}, "notes_on_the_results": {"notes": ["Electrons, whose edge lies at M: 180 mₑ in the ab plane and 1500 along c, with a harmonic mean of 250. Their density-of-states mass, with all bands and valleys, is 52 mₑ. Two bands meet at the edge, to within 5 meV.", "The valence band comes within 0.02 eV of its top at M too.", "Holes, whose edge lies at Γ: 620 mₑ in the ab plane and 280 along c, with a harmonic mean of 440. Their band comes within 0.02 eV of that edge at M, where the gap counts as direct. Their density-of-states mass, with all bands and valleys, is 49.5 mₑ. Two bands meet at the edge, to within 5 meV."], "on_the_method": {"known_error": "We have no test on bands as narrow as its electrons' and holes', whose masses depend strongly on the functional, and whose real carriers often hop as small polarons."}}, "run_times": {"this_property": ["r²SCAN single point with band energies (20 atoms, 36 k-points, bands at 30 k-points): 20 s on 4 vCPUs (AMD EPYC).", "r²SCAN single point with band energies, 3 runs (20 atoms, 36 k-points): from 6 s (bands at 40 k-points) to 56 s (bands at 320 k-points) on 16 vCPUs, summing to 81 s.", "BoltzTraP2, band interpolation and Boltzmann transport (20 atoms, 12 bands, 30 irreducible k-points): 3 s on 4 vCPUs (AMD EPYC).", "Together these used 23 vCPU-minutes."]}}